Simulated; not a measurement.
{"formula": "Co3IrSb12", "space_group": "R-3", "property": "refractive index and optical absorption", "method": {"name": "r²SCAN with spin–orbit coupling, by independent particles, with the shift that would give HSE06's gap without the coupling, and without excitons, local fields or phonons", "program": "dft"}, "notes": ["Each transition is smeared by 0.1 eV, which limits how well an onset is placed.", "The onsets share the error of HSE06's gap. In our tests on eight compounds of Cr, Fe, Co or Ni without moments, HSE06's gap was always wider than the measured one, by 0.5 to 2.3 eV, about as much as it lay above plain r²SCAN's.", "The remaining notes are on the crystal's structure and ground state.", "r²SCAN puts the magnetic metals Cr, Fe and Co too low in energy beside many of their compounds, so one that has been made can seem unstable, most of all where that element is among its competing phases."], "caution": "Some of these results are doubtful; see the notes after them.", "structure": {"cell": {"a": 12.934, "c": 7.879}, "sites": [["Co", "9d", 0.5, 0, 0.5], ["Ir", "3b", 0, 0, 0.5], ["Sb", "18f", 0.0065, 0.1753, 0.3245], ["Sb", "18f", 0.0583, 0.783, 0.117]], "relaxed_in": "r²SCAN", "starting_structure": "a guess, made by putting other elements into another crystal's structure, and relaxing or resizing it with learned potentials"}, "values": {"refractive_index_at_long_wavelengths": 4.74, "electronic_permittivity": 22.4, "refractive_index_at_589_nm": 5.73, "refractive_index_at_589_nm_by_polarisation": {"across c": 5.69, "along c": 5.8}, "birefringence_at_long_wavelengths": 0.198, "birefringence_at_589_nm": 0.114, "abbe_number": null, "onset_of_direct_absorption_at_1_per_μm_eV": 0.52, "onset_above_band_gap_eV": 0.0, "onset_of_direct_absorption_at_10_per_μm_eV": 1.58, "direct_absorption_at_589_nm_per_μm": 46, "efficiency_of_an_ideal_solar_cell_0.5_μm_thick_by_direct_absorption_percent": 13.5}, "ground_state": {"method": "r²SCAN", "program": "dft", "energy_above_hull_meV_per_atom": 6, "magnetic_order": "none"}, "notes_on_the_results": {"notes": ["The shift to HSE06's gap, of 0.36 eV, is probably set by d or f levels. It would then be false for the other transitions, and this spectrum far from the real one.", "Every transition is moved up by 0.36 eV, which without the coupling would make the least direct gap 0.53 eV, as in HSE06. The coupling narrows r²SCAN's least direct gap by 0.02 eV, to 0.16 eV, which the shift makes 0.52 eV. It narrows r²SCAN's band gap by 0.02 eV, and the same change turns the 0.53 eV in HSE06 into 0.52 eV.", "Some polarisation reaches 1 per μm at 0.52 eV, and each has done so by 0.69 eV. But they don't all reach it at once until 0.96 eV. By axis, it is first reached at 0.68 eV across c and 0.52 eV along c.", "Up to 8 eV, the mean ε₂, smoothed by 0.1 eV, has a peak of 31 at 2.8 eV.", "Light of 589 nm lies above the direct gap, so the index there is the real part of a complex one, which we haven't tested and which can change fast with the wavelength. The mean index doesn't rise from 656 nm to 486, where it is 6.00 and 5.14, so it has no Abbe number.", "Sunlight (AM1.5G) offers 66.3 mA/cm² above the band gap of 0.52 eV, of which a film 500 nm thick on a mirror, with no reflection at its front, absorbs 57.5. With only the radiative loss of a perfect absorber with that gap, a film's efficiency would be 13.5%. That is as uncertain as the absorption near the edge.", "Without the coupling, by the same functional and shift, absorption would reach 1 per μm at 0.53 eV, which is at its band gap of 0.53 eV; at 589 nm the absorption would be 44 per μm and the index 5.85; a film's efficiency would be 14.0%.", "The shift exceeds the unshifted direct gap with the coupling, so the strength of the absorption near the edge is uncertain.", "If this gap lies between the filled and the empty d levels of Co, HSE06 may overstate it, since in pyrite it sets such levels over 1 eV farther apart than GW does (Zhang and Jiang, 2021, Front. Chem. 9, 747972). The onsets would then be too high, and the index too low.", "The remaining notes are on the crystal's structure and ground state.", "In r²SCAN, a gap as narrow as this crystal's is often half the real one, or less."], "on_the_method": {"known_error": "In our test on pyrite, in which so large a shift was set by d levels, this method put the edge of absorption over 1 eV too high."}}, "run_times": {"this_property": ["r²SCAN single point (16 atoms, 3×3×3 k-mesh): 20 s on 4 vCPUs (Intel Xeon).", "HSE06 single point with band energies, 2 runs (16 atoms, 54 k-points, bands at 3 k-points): 98 s to 3.2 min each on 16 vCPUs (Intel Xeon).", "r²SCAN+SOC single point with band energies (16 atoms, 54 k-points, with a search for the band edges over many further k-points): 37 s on 16 vCPUs (Intel Xeon).", "r²SCAN+SOC ground state and band symmetries (16 atoms, 4×4×4 k-mesh): 3.4 min on 16 vCPUs (Intel Xeon).", "r²SCAN+SOC single point with independent-particle optics (16 atoms, 112 k-points, 896-point k-mesh for the optics, 430 bands): 18 min on 16 vCPUs (Intel Xeon).", "r²SCAN single point with independent-particle optics (16 atoms, 112 k-points, 896-point k-mesh for the optics, 215 bands): 69 s on 16 vCPUs (AMD EPYC).", "r²SCAN single point with independent-particle optics (16 atoms, 112 k-points, 215 bands, k·p interpolation between the k-points): 3.8 min on 4 vCPUs (Intel Xeon).", "Together these used 7.7 vCPU-hours."]}}